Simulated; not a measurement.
{"formula": "Ba2Sr6Ir", "space_group": "Fm-3m", "property": "orbital make-up of the electronic states", "method": {"name": "r²SCAN, with Löwdin's projections of the states", "program": "our DFT code", "known_error": "In our tests on 61 crystals, our DFT code and VASP agreed within 0.05 eV on a centre and 1 point on a share nine times in ten, but another choice of orbitals often changes a share by 10 to 60% of itself, and typically moves a centre by 0.1 eV, or by 0.3 for an early metal's d and 0.7 for a metal's p."}, "notes": ["Our DFT code projects the states on free atoms' orbitals, made orthogonal by Löwdin's method, and our own script averages over energy, so counts and shares are approximate.", "A shell's centre is the mean energy of the middle 80% of its filled states, over all its element's atoms, and its marks are the means around their 10% and 90% points. Its count includes its share of the bonds, so a formally empty shell has one too.", "Energies are from the Fermi level, and states are counted down to −12 eV, or −17 for Ba 5p. A shell may have gaps between its marks, so its centre is a mean and needn't be a level. Weight in a distant band can pull a mark far out, and the centre too.", "Densities of states are of both spins, and are converged to about 5%, except beside narrow peaks and in dips. Those at the Fermi level are averaged over about 0.1 eV, so beside a steep edge they take in its tail.", "The rest of the states lies in shells that aren't named, such as most elements' outer s, or in no orbital, as between the atoms. Most metals' empty p shells aren't projected on, so their neighbours' counts and shares take in part of that weight.", "The empty d shells of Ba and Sr are projected on for the shares, and not for the counts.", "The d shells of Ba and Sr are wide enough to take in part of the neighbours' states, so their weight at the Fermi level can be too high.", "These states are calculated without spin–orbit coupling, which would split Ba 5p and Ir 5d."], "caution": "The crystal's structure or ground state is in some doubt; see the notes after the results.", "values": {"filled_shells": {"Ba 5p": {"electrons_per_atom": 6.0, "centre_eV": -14.79, "lower_mark_eV": -14.8, "upper_mark_eV": -14.8}, "Ir 5d": {"electrons_per_atom": 8.9, "centre_eV": -1.81, "lower_mark_eV": -1.9, "upper_mark_eV": -1.5}}, "states_at_the_fermi_level_per_eV_per_atom": 0.81, "mean_states_per_eV_per_atom_in_ranges_from_the_fermi_level": {"−1.5 to 0 eV": 0.79, "−0.3 to 0 eV": 1.03, "0 to 0.3 eV": 0.7, "0 to 1.5 eV": 1.33}, "shares_at_the_fermi_level_percent": {"Sr 4d": 46, "Ba 5d": 32, "Ir 5d": 1, "the rest": 20}, "states_at_the_fermi_level_per_eV_per_atom_of_its_element": {"Ba 5d": 1.18, "Sr 4d": 0.56, "Ir 5d": 0.095}}, "structure": {"cell": {"a": 12.344}, "sites": [["Ba", "8c", 0.25, 0.25, 0.25], ["Sr", "24e", 0.2378, 0, 0], ["Ir", "4a", 0, 0, 0]], "relaxed_in": "r²SCAN", "starting_structure": "a calculated one from the Alexandria database"}, "ground_state": {"method": "r²SCAN", "program": "our DFT code", "energy_above_hull_meV_per_atom": 14, "magnetic_order": "ferromagnetic", "kind_of_order_is_decided_in_this_method": false}, "notes_on_the_results": {"notes": ["Within 1.5 eV of the Fermi level the density of states, per eV and atom and averaged over about 0.1 eV, is highest (2.21) at +1.00 eV. Within 1.5 eV of the Fermi level it is lowest (0.44) at −1.45 eV.", "The remaining notes are on the crystal's structure and ground state.", "The magnetic order is undecided, since the lowest states are too close to rank with confidence. DFT often gives a metal weak moments that the real one lacks, so this one's may not be real."]}, "run_times": {"this_property": ["Our DFT code, r²SCAN single point with density of states, 4 runs (9 atoms, 9×9×9 k-mesh for the density of states, spin-polarised): from 38 s (5×5×5 k-mesh) to 3.9 min (8×8×8 k-mesh) on 16 vCPUs (AMD EPYC), summing to 8.9 min.", "Of these, the runs added for the analysis of the shells (methods run: r²SCAN) used 70 vCPU-minutes.", "Of these, the runs added for the analysis of the Fermi level (methods run: r²SCAN) used 73 vCPU-minutes.", "A calculation may also rest on runs that weren't added for it."]}}